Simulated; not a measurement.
{"material": "amorphous Si₄₅N₂₁C₁₈H₁₆ at 2.093 g/cm³", "nominal_atomic_percent": {"C": 18.0, "H": 16.0, "N": 21.0, "Si": 45.0}, "how_its_cells_were_made": "Learned potentials (NEPs) cooled 6 melts of about 113 atoms (starting temperature 3300 to 4000 K) at 7.2 to 30 K/ps, at the stated density. Of several coolings of each, the amorphous one of lowest energy was annealed by the learned potential PET-MAD. The amorphous ones were 6 from the NEP fitted to PBEsol. VASP, in r²SCAN+rVV10 without spin, then relaxed each glass's atoms at 0 K. Springs hindered gas molecules from forming while it was hot. The density is an input. So fast a quench leaves far more dangling bonds than a real film has, and the composition may really crystallise or unmix.", "cell": "Number 2 of 6. One cell's values scatter about the glass's.", "atoms_in_the_cell": {"C": 21, "H": 18, "N": 24, "Si": 51}, "structure": {"method": "A learned potential's quench, last relaxed in r²SCAN+rVV10 by our DFT code.", "cubic_cell_side_angstrom": 11.739, "positions_angstrom": {"C": [[10.05, 6.56, 10.7], [1.19, 2.16, 11.45], [7.4, 8.01, 1.92], [9.28, 3.24, 10.64], [6.23, 2.93, 2.3], [7.63, 5.07, 9.45], [9.02, 8.85, 6.42], [5.33, 5.66, 1.18], [3.03, 3.47, 9.49], [7.85, 2.23, 8.0], [7.93, 5.11, 6.35], [6.13, 8.03, 6.08], [1.68, 11.69, 9.49], [6.59, 11.36, 6.23], [4.72, 0.85, 4.06], [4.82, 9.83, 8.23], [11.2, 1.91, 8.63], [5.95, 3.01, 10.69], [8.99, 11.37, 8.41], [7.97, 5.01, 0.93], [10.55, 0.35, 11.14]], "H": [[10.89, 11.5, 0.26], [1.31, 3.76, 2.44], [1.56, 5.0, 5.07], [5.54, 6.97, 8.51], [2.99, 10.67, 2.99], [1.67, 10.54, 6.96], [10.34, 4.21, 2.35], [11.42, 9.0, 11.06], [4.85, 8.56, 0.95], [9.81, 1.22, 6.38], [11.26, 10.55, 7.04], [2.9, 7.05, 6.35], [3.34, 7.17, 11.59], [10.41, 4.22, 5.21], [6.25, 0.21, 8.89], [0.53, 6.82, 8.95], [0.54, 2.32, 0.58], [11.39, 8.02, 5.03]], "N": [[3.46, 4.97, 3.23], [6.71, 2.7, 5.26], [5.59, 10.27, 2.81], [6.77, 7.32, 11.02], [5.38, 3.81, 7.63], [4.83, 7.62, 3.38], [8.84, 9.45, 10.97], [10.32, 4.88, 8.39], [4.77, 5.51, 10.15], [7.37, 8.54, 8.74], [3.63, 0.38, 6.78], [7.84, 9.66, 4.08], [7.93, 0.56, 10.97], [6.07, 5.35, 4.18], [5.54, 0.7, 0.84], [2.7, 4.64, 0.36], [7.86, 10.74, 1.41], [10.2, 8.69, 8.76], [3.37, 6.9, 5.46], [4.18, 9.82, 5.22], [7.54, 0.71, 3.49], [3.36, 2.26, 1.76], [6.2, 10.16, 10.88], [0.32, 4.43, 10.13]], "Si": [[4.71, 10.73, 6.66], [7.24, 10.81, 2.98], [8.9, 9.31, 1.21], [10.01, 9.99, 7.6], [7.3, 0.34, 7.86], [3.94, 5.81, 11.67], [4.77, 3.92, 9.42], [7.43, 9.59, 5.73], [9.11, 11.2, 10.28], [4.9, 5.91, 2.95], [6.26, 6.23, 9.79], [2.01, 0.08, 7.66], [8.2, 7.99, 3.61], [5.62, 8.65, 2.21], [8.88, 4.42, 2.58], [11.3, 5.88, 9.55], [0.66, 1.94, 7.09], [7.25, 8.87, 10.44], [4.9, 1.63, 2.26], [6.8, 11.41, 0.23], [4.54, 8.12, 5.04], [7.6, 3.16, 9.68], [6.66, 3.77, 3.89], [9.6, 1.35, 7.85], [10.74, 3.51, 9.4], [4.01, 3.69, 6.46], [4.9, 10.74, 9.85], [2.78, 11.12, 10.76], [6.99, 6.49, 5.28], [2.82, 1.43, 0.24], [2.7, 3.93, 1.98], [8.77, 5.58, 8.04], [6.49, 0.98, 4.86], [7.94, 2.02, 2.31], [4.96, 1.39, 11.0], [3.02, 5.25, 4.93], [3.75, 1.55, 5.52], [8.91, 5.14, 11.02], [1.79, 3.79, 10.8], [5.88, 8.44, 7.87], [6.95, 6.6, 0.88], [10.24, 8.33, 10.47], [0.31, 1.02, 10.15], [8.84, 7.89, 8.03], [9.93, 7.7, 5.1], [6.28, 4.03, 0.76], [2.36, 3.14, 7.92], [9.16, 1.64, 11.65], [4.26, 10.79, 3.76], [9.37, 5.3, 5.07], [6.98, 3.48, 6.84]]}}, "density": {"method": "It's an input.", "g_per_cm3": 2.09}, "pressure": {"method": "The static pressure at that density, in r²SCAN+rVV10 by our DFT code.", "known_error": "It was within 1.5 GPa of VASP's in 19 films. It depends on the quench, and isn't a prediction of a deposited film's stress.", "gpa": -4.0}, "thermal_conductivity": {"method": "Calculated by the harmonic theory of Allen and Feldman, in r²SCAN+rVV10 without spin, by our plane-wave PAW DFT code. That relaxed the cell's atoms again at its volume, to 0.003 eV/Å, and found its force constants by perturbation theory, at 500 eV and the k-point (¼, ¼, ¼). They were interpolated to 4×4×4 wavevectors, with the long-ranged forces of the Born charges. A mode's diffusivity sums its couplings to the others by the heat flux, and we gave that sum's delta function a Gaussian's standard deviation of 1.6 meV, which is four spacings of the lower half of the modes. The modes have Bose–Einstein statistics, and the structure is frozen at every temperature. Anharmonicity, the long free paths of sound waves, any electrons' heat and a film's interfaces are left out.", "known_error": "It failed its check, and can read far too low. For 17 films of silicon nitride, silicon and carbon at room temperature, it gave a median 0.7 of the measured value, and 0.4 to 1.0 for eight in ten. It told them apart no better than one constant does. Hydrogenated silicon came out at a third of the measured value, and a bulk diamond-like carbon at under a tenth. Three carbon films read 0.8 to 1.5 at room temperature, and 0.4 to 0.9 at 100 K.", "cautions": ["Some of these results are doubtful; see the notes after them."], "at_300_k_w_per_m_k": 0.771, "along_x_y_and_z_at_300_k_w_per_m_k": [0.502, 0.944, 0.865], "by_temperature_w_per_m_k": {"100 K": 0.341, "150 K": 0.506, "200 K": 0.624, "250 K": 0.709, "300 K": 0.771, "400 K": 0.851, "500 K": 0.898, "600 K": 0.928}, "notes_on_the_results": {"cautions": ["In this cell, halving or doubling the Gaussian changes the value at 100 K by 15%."]}}, "dielectric_response": {"method": "Perturbation theory in r²SCAN+rVV10 by our DFT code, on a shifted 2×2×2 mesh, with the ions' part from the harmonic modes at Γ. One soft mode can dominate that part in a cell.", "known_error": "These weren't checked against measurements, and defect levels in a quenched cell's gap can inflate them. In 16 cells the electronic constant was a median 7% above that of a method in VASP, and the static one 11%.", "electronic_dielectric_constant": 5.4, "static_dielectric_constant": 8.98, "mean_born_charges_e": {"C": -2.33, "H": -0.39, "N": -2.6, "Si": 2.32}}, "notes_on_the_results": {"remarks": ["The cells that count have small voids, as 2% of their volume lies over 2.5 Å from any atom."]}, "run_times": ["r²SCAN+rVV10 relaxation, perturbation theory with a field and Allen–Feldman sums in our DFT code (114 atoms): 1,003 s on 16 vCPUs (AMD EPYC)."]}